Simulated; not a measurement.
{"formula": "BaAl3Ge3", "space_group": "Pm-3n", "property": "orbital make-up of the electronic states", "method": {"name": "r²SCAN, with Löwdin's projections of the states", "program": "our DFT code", "known_error": "In our tests on 61 crystals, our DFT code and VASP agreed within 0.05 eV on a centre and 1 point on a share nine times in ten, but another choice of orbitals often changes a share by 10 to 60% of itself, and typically moves a centre by 0.1 eV, or by 0.3 for an early metal's d and 0.7 for a metal's p."}, "notes": ["Our DFT code projects the states on free atoms' orbitals, made orthogonal by Löwdin's method, and our own script averages over energy, so counts and shares are approximate.", "A shell's centre is the mean energy of the middle 80% of its filled states, over all its element's atoms, and its marks are the means around their 10% and 90% points. Its count includes its share of the bonds, so a formally empty shell has one too.", "Energies are from the Fermi level, and states are counted down to −17 eV. A shell may have gaps between its marks, so its centre is a mean and needn't be a level. Weight in a distant band can pull a mark far out, and the centre too.", "Densities of states are of both spins, and are converged to about 5%, except beside narrow peaks and in dips. Those at the Fermi level are averaged over about 0.1 eV, so beside a steep edge they take in its tail.", "The rest of the states lies in shells that aren't named, such as most elements' outer s, or in no orbital, as between the atoms. Most metals' empty p shells aren't projected on, so their neighbours' counts and shares take in part of that weight.", "The empty d shell of Ba is projected on for the shares, and not for the counts.", "The d shell of Ba is wide enough to take in part of the neighbours' states, so its weight at the Fermi level can be too high.", "These states are calculated without spin–orbit coupling, which would split Ba 5p."], "structure": {"cell": {"a": 7.057}, "sites": [["Ba", "2a", 0, 0, 0], ["Al", "6c", 0.25, 0, 0.5], ["Ge", "6d", 0.25, 0.5, 0]], "relaxed_in": "r²SCAN", "starting_structure": "a calculated one from the Alexandria database"}, "values": {"filled_shells": {"Ba 5p": {"electrons_per_atom": 6.0, "centre_eV": -14.71, "lower_mark_eV": -14.8, "upper_mark_eV": -14.7}, "Al 3p": {"electrons_per_atom": 2.0, "centre_eV": -4.06, "lower_mark_eV": -9.7, "upper_mark_eV": -1.0}, "Ge 4s": {"electrons_per_atom": 1.3, "centre_eV": -8.69, "lower_mark_eV": -10.4, "upper_mark_eV": -3.6}, "Ge 4p": {"electrons_per_atom": 3.3, "centre_eV": -2.7, "lower_mark_eV": -5.8, "upper_mark_eV": -0.7}}, "states_at_the_fermi_level_per_eV_per_atom": 0.14, "mean_states_per_eV_per_atom_in_ranges_from_the_fermi_level": {"−1.5 to 0 eV": 0.45, "−0.3 to 0 eV": 0.17, "0 to 0.3 eV": 0.16, "0 to 1.5 eV": 0.27}, "shares_at_the_fermi_level_percent": {"Ge 4p": 62, "Al 3p": 29, "Ge 4s": 4, "Ba 5d": 1, "the rest": 4}, "states_at_the_fermi_level_per_eV_per_atom_of_its_element": {"Ba 5d": 0.013, "Al 3p": 0.092, "Ge 4s": 0.014, "Ge 4p": 0.2}}, "ground_state": {"method": "r²SCAN", "program": "our DFT code", "energy_above_hull_meV_per_atom": 74, "magnetic_order": "none"}, "notes_on_the_results": {"notes": ["Within 1.5 eV of the Fermi level the density of states, per eV and atom and averaged over about 0.1 eV, is highest (0.86) at −1.30 eV. It stays above half of that from −1.53 to −0.73 eV, which reaches beyond those 1.5 eV. Within 1.5 eV of the Fermi level it is lowest (0.14) at the Fermi level."]}, "run_times": {"this_property": ["Our DFT code, r²SCAN single point with density of states, 2 runs (14 atoms, 5×5×5 k-mesh, 10×10×10 k-mesh for the density of states): 13 s each on 16 vCPUs (AMD EPYC).", "Of these, the runs added for the analysis of the shells (methods run: r²SCAN) used 3.5 vCPU-minutes.", "Of these, the runs added for the analysis of the Fermi level (methods run: r²SCAN) used 3.5 vCPU-minutes.", "A calculation may also rest on runs that weren't added for it."]}}